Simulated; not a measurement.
{"material": "amorphous SiO₂/largely crystalline HfO₂ with an oxide layer of 75% Pr and 25% Ba", "family": "dipole layers between amorphous silica and largely crystalline hafnia", "design": {"dopant": "Ba", "codopant": "Pr", "share": 75}, "added_cations_1e14_per_cm2": {"Ba": 1.81, "Pr": 5.44}, "method": "Learned potentials made this structure. NEP89 quenched the two films, and PET-MAD relaxed them, and then, with every mass set to 25 u, melted the middle of the stack at 5000 K, held it at 3200 K for 4.5 ps, cooled it to 1400 K in 9 ps and then to 100 K, and relaxed it. r²SCAN in our DFT code at 500 eV (PAW, Γ point, dipole correction) then relaxed it for up to 12 steps, towards 0.12 eV/Å. Atoms tagged 0 stayed where the potentials put them, and those tagged 2 moved as one body. The undoped stacks' and crystalline oxides' values were calculated beforehand in our DFT code, with the same PAW files. A threshold shift is the vacuum step of a blank, which is the same stack with a layer of HfO₂, less this stack's. The learned potential is poor for open 4f shells, so it melted La in place of Pr, and only the DFT relaxation tells the two apart. There Pr is trivalent, with its 4f electrons held in the core, so their levels are left out of the gap.", "check_against_measurements": "This method missed its check: for six elements, differences between mean shifts were 0.32 V off, where 0.25 was allowed and predicting no change gives 0.44. That supports a large change's direction, and not its size. The other quantities are unchecked. No measured shift was compared for Ba. No measured shift was compared for Pr.", "limits": "There is no silicon channel, gate metal or fixed charge, and the layer was put at the interface by hand. The potentials have no explicit long-range electrostatics. PET-MAD's energies favour large dipoles more than r²SCAN's do, so it probably exaggerates differences between layers. The slab's free faces can set its gap. The melt's height is fixed by an assumed volume for each oxide, which the added thickness mostly repeats.", "note": "This is one small glass. Its step scatters from glass to glass by 0.6 to 1.2 V, depending on the layer, so only the mean of many is a prediction. A state's shares are as our DFT code divides it among the atoms, and another division would give other shares.", "caution": "Some of these results are doubtful; see the notes after them.", "zero_of_the_shifts": "The blank only adds HfO₂ to HfO₂, which should shift nothing, yet its vacuum step lies 0.26 ± 0.05 V from that of the stack with no layer, for an unknown cause. So the zero of these shifts is unsure by about that much, and those from the blank were mostly more negative than the measured ones.", "threshold_shift_of_all_cells_V": {"mean": -0.905, "standard_error": 0.081, "cells": 128, "mean_from_the_stack_with_no_layer": -0.641}, "r2SCAN": {"vacuum_step_hafnia_less_silica_eV": 2.217, "slab_gap_eV": 2.156, "highest_filled_state_shares": {"O": 0.95, "Si": 0.0, "Hf": 0.04, "Ba": 0.0, "Pr": 0.0}, "lowest_empty_state_shares": {"O": 0.66, "Si": 0.31, "Hf": 0.0, "Ba": 0.03, "Pr": 0.0}, "threshold_shift_V": -3.81, "largest_force_left_eV_per_angstrom": 0.789, "dopants": {"Ba": {"effective_coordination_number": 3.48, "oxygen_bond_angstrom": 2.548, "share_of_its_oxygens_on_Si": 0.5, "share_of_its_oxygens_on_Hf": 0.38}, "Pr": {"effective_coordination_number": 4.85, "oxygen_bond_angstrom": 2.366, "share_of_its_oxygens_on_Si": 0.3, "share_of_its_oxygens_on_Hf": 0.6}}, "Si_O_Si_bridges": 44, "oxygens_on_one_Si": 8, "O_O_bonds": 0}, "structure_from_the_learned_potentials": {"cell_angstrom": [10.5, 10.5, 30.0], "elements": "O O O Si O O Si O O Si Si Si O O Si Si O Si O Si O Si Si Si O O Si O Si O O O Si Si O O Si O O Si O O Si O O O O O O O O O O Si O Si Si O O Si O O O O O O O O Si O O O O O O O Hf Hf Hf Hf Hf Hf O Hf O Hf O O O O Hf O Hf O O O Hf O O Hf O O O O O O Hf Hf O O O O Hf Hf O O O O O O O O O O Hf O O O O O Hf Hf Hf Hf O Hf O Hf O O O O O Hf O O Ba Pr O O O Pr Ba O O O Pr Pr O Pr O O Pr", "tags": "1001000010000011101111011111001000101000010000101111001100011000011101012112222121111112122211222211221111112121212121112122212122112222121212211111111111111111111", "positions_angstrom": [[3.19, 2.185, 12.66], [1.394, 6.51, 7.692], [8.62, 4.161, 5.435], [10.1, 7.622, 11.329], [8.257, 10.079, 8.975], [5.277, 7.773, 5.907], [3.845, 8.242, 6.475], [9.301, 0.424, 6.873], [5.295, 8.201, 10.504], [4.896, 7.31, 9.185], [1.675, 0.043, 9.061], [8.517, 4.153, 8.563], [9.757, 8.275, 7.606], [2.667, 0.768, 8.024], [8.601, 9.962, 10.56], [6.934, 1.667, 11.25], [7.292, 0.103, 11.241], [6.628, 7.547, 6.761], [4.195, 5.979, 9.857], [4.367, 2.651, 11.74], [3.994, 2.316, 10.15], [8.041, 6.334, 13.172], [4.367, 3.67, 6.478], [5.444, 7.987, 12.172], [1.227, 0.381, 13.272], [10.364, 3.898, 11.651], [8.777, 3.99, 11.552], [0.744, 8.596, 11.909], [2.022, 5.938, 6.31], [6.277, 7.185, 8.328], [8.773, 8.392, 10.814], [3.202, 4.806, 6.343], [3.911, 0.792, 7.013], [8.727, 9.536, 7.524], [6.538, 2.335, 9.8], [3.847, 7.892, 8.079], [0.871, 10.248, 11.872], [3.892, 2.138, 6.055], [4.679, 3.568, 8.067], [0.535, 7.675, 8.413], [0.061, 2.708, 6.604], [8.207, 2.479, 11.758], [7.195, 4.681, 6.105], [7.486, 8.92, 6.693], [1.434, 8.998, 8.657], [0.747, 5.16, 5.593], [7.89, 4.82, 12.612], [3.81, 9.864, 6.232], [0.185, 6.968, 9.882], [9.904, 0.181, 11.203], [6.923, 7.348, 12.572], [8.085, 4.397, 18.981], [7.202, 4.192, 7.643], [10.064, 4.243, 6.255], [7.958, 6.264, 14.783], [3.959, 5.534, 11.472], [5.148, 2.332, 8.996], [7.341, 6.294, 6.044], [0.371, 0.977, 8.859], [7.917, 5.309, 16.195], [1.959, 0.107, 10.645], [2.702, 7.331, 5.72], [9.688, 4.899, 7.706], [8.979, 2.593, 8.68], [5.714, 4.137, 5.627], [2.441, 5.089, 11.685], [4.866, 4.2, 11.735], [8.418, 4.675, 10.064], [9.943, 1.676, 7.728], [4.422, 6.717, 12.456], [5.21, 1.019, 8.009], [5.661, 1.784, 12.223], [9.922, 0.889, 24.565], [1.216, 9.551, 18.878], [8.065, 1.647, 18.797], [1.172, 3.283, 22.549], [2.925, 4.7, 23.03], [1.172, 2.037, 24.137], [8.178, 7.282, 24.14], [9.837, 5.694, 19.014], [6.424, 4.701, 23.03], [8.151, 3.043, 20.422], [6.571, 5.875, 17.022], [8.2, 8.282, 20.437], [5.604, 1.255, 15.577], [2.98, 0.449, 19.104], [8.165, 6.912, 18.936], [8.184, 8.531, 22.558], [6.383, 4.456, 20.898], [1.174, 5.81, 22.75], [9.925, 9.946, 23.043], [1.176, 8.532, 22.557], [1.161, 3.054, 20.449], [9.95, 7.135, 20.603], [9.928, 8.578, 24.519], [2.924, 8.58, 24.513], [8.173, 2.035, 24.135], [2.922, 3.332, 24.505], [3.235, 5.697, 16.96], [6.464, 5.747, 19.205], [9.923, 3.331, 24.51], [4.673, 0.562, 22.746], [9.927, 9.676, 20.839], [10.132, 0.474, 17.055], [6.388, 7.193, 20.674], [8.085, 9.661, 18.946], [4.64, 8.295, 20.414], [2.877, 5.683, 18.982], [4.675, 5.814, 22.742], [2.915, 7.136, 20.517], [6.421, 3.331, 24.501], [2.908, 4.441, 20.812], [2.922, 9.948, 23.039], [6.422, 0.444, 19.319], [2.928, 6.137, 24.558], [4.786, 1.716, 18.706], [8.176, 0.558, 22.751], [9.964, 4.449, 20.806], [9.848, 1.922, 20.623], [2.996, 1.917, 20.569], [2.923, 0.892, 24.561], [9.549, 6.704, 12.541], [1.171, 0.56, 22.752], [4.671, 3.288, 22.546], [6.423, 9.949, 23.038], [4.73, 9.673, 18.896], [6.425, 6.138, 24.557], [6.401, 9.707, 20.925], [8.179, 3.282, 22.549], [8.176, 5.811, 22.746], [9.805, 0.462, 19.124], [4.674, 3.08, 20.414], [4.672, 2.038, 24.131], [4.676, 7.284, 24.136], [9.924, 6.136, 24.562], [9.925, 4.698, 23.034], [6.394, 1.902, 20.721], [1.175, 7.283, 24.141], [4.728, 4.38, 18.86], [6.426, 8.58, 24.51], [2.941, 9.677, 20.853], [4.674, 8.536, 22.554], [6.421, 0.891, 24.559], [1.164, 8.22, 20.402], [2.586, 0.541, 17.071], [7.405, 3.802, 15.85], [8.319, 1.552, 15.31], [1.202, 2.6, 16.85], [1.196, 4.271, 18.775], [5.043, 9.222, 13.071], [2.998, 2.902, 15.408], [1.192, 9.227, 16.596], [1.424, 4.246, 9.669], [4.705, 6.969, 18.759], [1.121, 6.861, 18.699], [9.35, 5.519, 16.95], [1.436, 3.411, 13.491], [3.894, 0.344, 14.422], [10.478, 2.88, 14.991], [5.032, 3.165, 16.598], [3.146, 8.78, 15.626], [1.138, 1.591, 19.016], [4.631, 7.26, 16.401]]}, "structure_after_r2SCAN": {"cell_angstrom": [10.5, 10.5, 30.0], "elements": "O O O Si O O Si O O Si Si Si O O Si Si O Si O Si O Si Si Si O O Si O Si O O O Si Si O O Si O O Si O O Si O O O O O O O O O O Si O Si Si O O Si O O O O O O O O Si O O O O O O O Hf Hf Hf Hf Hf Hf O Hf O Hf O O O O Hf O Hf O O O Hf O O Hf O O O O O O Hf Hf O O O O Hf Hf O O O O O O O O O O Hf O O O O O Hf Hf Hf Hf O Hf O Hf O O O O O Hf O O Ba Pr O O O Pr Ba O O O Pr Pr O Pr O O Pr", "tags": "1001000010000011101111011111001000101000010000101111001100011000011101012112222121111112122211222211221111112121212121112122212122112222121212211111111111111111111", "positions_angstrom": [[3.4, 2.058, 12.749], [1.394, 6.51, 7.692], [8.62, 4.161, 5.435], [10.133, 7.623, 11.272], [8.257, 10.079, 8.975], [5.277, 7.773, 5.907], [3.845, 8.242, 6.475], [9.301, 0.424, 6.873], [5.07, 8.283, 10.472], [4.896, 7.31, 9.185], [1.675, 0.043, 9.061], [8.517, 4.153, 8.563], [9.757, 8.275, 7.606], [2.667, 0.768, 8.024], [8.628, 9.958, 10.54], [7.073, 1.725, 11.183], [7.366, 0.144, 11.237], [6.628, 7.547, 6.761], [4.266, 5.924, 9.822], [4.494, 2.615, 11.812], [4.066, 2.306, 10.204], [7.895, 6.43, 12.877], [4.367, 3.67, 6.478], [5.333, 7.983, 12.13], [1.13, 0.504, 13.151], [10.401, 4.134, 11.324], [8.818, 4.089, 11.443], [0.786, 8.587, 11.881], [2.022, 5.938, 6.31], [6.277, 7.185, 8.328], [8.852, 8.39, 10.67], [3.202, 4.806, 6.343], [3.911, 0.792, 7.013], [8.727, 9.536, 7.524], [6.576, 2.33, 9.739], [3.847, 7.892, 8.079], [0.89, 10.226, 11.824], [3.892, 2.138, 6.055], [4.679, 3.568, 8.067], [0.535, 7.675, 8.413], [0.061, 2.708, 6.604], [8.39, 2.527, 11.58], [7.195, 4.681, 6.105], [7.486, 8.92, 6.693], [1.434, 8.998, 8.657], [0.747, 5.16, 5.593], [7.894, 4.854, 12.51], [3.81, 9.864, 6.232], [0.25, 6.94, 9.863], [9.949, 0.158, 11.136], [6.829, 7.307, 12.044], [7.318, 5.266, 18.38], [7.202, 4.192, 7.643], [10.064, 4.243, 6.255], [7.549, 6.677, 14.38], [3.996, 5.449, 11.438], [5.148, 2.332, 8.996], [7.341, 6.294, 6.044], [0.371, 0.977, 8.859], [7.306, 5.781, 15.77], [1.992, 0.104, 10.629], [2.702, 7.331, 5.72], [9.688, 4.899, 7.706], [8.979, 2.593, 8.68], [5.714, 4.137, 5.627], [2.496, 4.924, 11.548], [4.946, 4.186, 11.78], [8.289, 4.75, 10.004], [9.943, 1.676, 7.728], [4.322, 6.672, 12.427], [5.21, 1.019, 8.009], [5.89, 1.895, 12.237], [9.149, 1.78, 23.871], [0.44, 10.487, 18.394], [7.42, 2.54, 18.054], [0.4, 4.173, 21.855], [2.152, 5.59, 22.336], [0.4, 2.928, 23.443], [7.406, 8.172, 23.446], [9.118, 6.524, 18.416], [5.652, 5.591, 22.336], [7.369, 3.85, 19.749], [5.898, 6.442, 16.393], [7.415, 9.204, 19.715], [5.277, 1.689, 16.24], [2.174, 1.336, 18.587], [7.439, 7.775, 18.222], [7.411, 9.422, 21.863], [5.614, 5.314, 20.243], [0.401, 6.701, 22.056], [9.152, 10.836, 22.349], [0.403, 9.422, 21.863], [0.383, 3.937, 19.797], [9.22, 8.015, 19.901], [9.156, 9.469, 23.825], [2.151, 9.471, 23.819], [7.401, 2.925, 23.441], [2.149, 4.223, 23.811], [2.552, 6.012, 16.258], [5.723, 6.617, 18.582], [9.15, 4.221, 23.816], [3.9, 1.452, 22.052], [9.101, 10.546, 20.173], [9.463, 1.114, 16.464], [5.616, 8.068, 19.977], [7.35, 10.528, 18.178], [3.916, 9.208, 19.68], [2.163, 6.521, 18.296], [3.903, 6.705, 22.048], [2.185, 8.012, 19.772], [5.649, 4.222, 23.807], [2.16, 5.35, 20.092], [2.149, 10.839, 22.345], [5.647, 1.319, 18.296], [2.156, 7.028, 23.864], [3.762, 2.674, 18.103], [7.403, 1.449, 22.057], [9.215, 5.333, 20.142], [9.115, 2.794, 19.977], [2.157, 2.793, 20.062], [2.151, 1.782, 23.867], [9.473, 6.773, 12.45], [0.399, 1.45, 22.058], [3.898, 4.178, 21.852], [5.651, 10.84, 22.344], [3.88, 10.582, 18.19], [5.653, 7.028, 23.863], [5.64, 10.6, 20.106], [7.407, 4.173, 21.855], [7.404, 6.702, 22.052], [9.072, 1.316, 18.479], [3.883, 3.934, 19.792], [3.9, 2.928, 23.437], [3.904, 8.175, 23.442], [9.152, 7.026, 23.868], [9.153, 5.588, 22.34], [5.61, 2.756, 19.813], [0.403, 8.173, 23.447], [4.044, 5.26, 18.248], [5.654, 9.47, 23.816], [2.209, 10.531, 20.216], [3.902, 9.427, 21.86], [5.649, 1.782, 23.865], [0.427, 9.064, 19.791], [1.859, 1.242, 16.497], [6.729, 4.31, 15.406], [7.758, 2.081, 15.024], [0.737, 3.591, 16.276], [0.453, 5.208, 18.147], [4.998, 9.016, 13.264], [2.656, 3.35, 14.924], [0.47, 9.841, 16.225], [1.607, 4.248, 9.501], [3.961, 7.818, 17.932], [0.411, 7.824, 17.876], [8.77, 5.941, 16.44], [1.282, 3.099, 13.001], [3.468, 0.872, 14.967], [10.126, 3.313, 14.376], [4.489, 4.068, 16.267], [2.506, 9.296, 15.306], [0.396, 2.522, 18.308], [3.93, 7.62, 15.507]]}, "notes_on_the_results": {"known_limit": "Where our DFT code holds a lanthanide's 4f shell in the core, it uses pslibrary's PAW files with an added f projector. That projector was set by agreement with VASP, so a repeat in VASP isn't wholly independent. "}, "run_times": ["melt and quench of 2 cells with the learned potential PET-MAD, 64 runs (163 atoms): 4,009 to 5,451 s each on 4 vCPUs (AMD EPYC).", "r²SCAN relaxation in our DFT code, 128 runs (163 atoms): 138 to 1,197 s each on 16 vCPUs (AMD EPYC, Intel Xeon).", "HSE06 single point in our DFT code, 4 runs (163 atoms): 580 to 788 s each on 16 vCPUs (AMD EPYC)."]}